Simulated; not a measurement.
{"formula": "TmPO4", "space_group": "I4_1/amd", "property": "the optical frequencies, with the atoms that move in each", "method": {"name": "lattice dynamics at Γ, starting from the crystal as relaxed in r²SCAN", "program": "our DFT code", "run_in": "r²SCAN", "as_run": ["Our DFT code calculated the vibrations at Γ by perturbation theory in r²SCAN, for the relaxed crystal."], "in_general": "The harmonic frequencies at the zone centre of the primitive cell are calculated in the ground state's own method and magnetic order, for a metal or an insulator. They leave out the longitudinal shift, anharmonicity and the rest of the zone, so they can't show that a crystal is stable. Against 15 or more crystals' measurements, r²SCAN's and HSE06's highest frequency was typically 2 or 3% off, more if soft. Our DFT code gives the force constants, or VASP the forces on displaced atoms, from which our own scripts take them. The scripts impose the crystal's symmetry and the acoustic sum rule, and find the modes.", "caveats": ["Our PAW files hold the 4f electrons of Tm in the core, as those of a trivalent ion, so its 4f moments and levels are left out unless a method treats that shell by name."]}, "notes": ["Our DFT code calculated the vibrations at Γ by perturbation theory in r²SCAN, for the relaxed crystal."], "values": {"lowest_optical_vibration_at_Γ_in_cm⁻¹": 121, "highest_vibration_at_Γ_without_the_longitudinal_shift_in_cm⁻¹": 1069}, "structure": {"origin_choice": 2, "cell": {"a": 6.803, "c": 5.947}, "sites": [["Tm", "4a", 0, 0.75, 0.125], ["P", "4b", 0, 0.25, 0.375], ["O", "16h", 0, 0.0735, 0.2129]], "relaxed_in": "r²SCAN", "starting_structure": "a measured one from the Crystallography Open Database"}, "notes_on_the_results": {"notes": ["Optical vibrations at Γ in cm⁻¹, each with the element that has the largest share of its kinetic energy: 121 (100% O), 135 (×2, 81% Tm), 142 (95% Tm), 188 (×2, 79% O), 204 (×2, 48% O), 243 (100% O), 265 (55% O), 302 (×2, 72% O), 316 (67% O), 327 (100% O), 344 (×2, 97% O), 420 (100% O), 485 (100% O), 513 (×2, 71% O), 561 (100% O), 576 (×2, 78% O), 633 (65% O), 658 (70% O), 990 (100% O), 994 (×2, 59% O), 1005 (100% O), 1027 (×2, 60% O), 1066 (55% O), 1069 (61% O). In a polar crystal these are the transverse frequencies.", "Each element's frequency in cm⁻¹, if one of its atoms moved in every primitive cell, all in step, with the other atoms held, as a root mean square over sites and directions: Tm 154, P 738 and O 601. The root mean square of all the frequencies at Γ, with the three acoustic ones as zero, is 579 cm⁻¹."]}, "run_times": {"this_calculation": ["Our DFT code, r²SCAN DFPT Γ-point phonons with their ground state (12 atoms, 4×4×4 k-mesh): 95 s on 16 vCPUs (Intel Xeon)."]}}